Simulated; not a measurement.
{"material": "amorphous SiO₂/largely crystalline HfO₂ with an oxide layer of 75% Ti and 25% Sn", "family": "dipole layers between amorphous silica and largely crystalline hafnia", "design": {"dopant": "Sn", "codopant": "Ti", "share": 75}, "added_cations_1e14_per_cm2": {"Sn": 1.81, "Ti": 5.44}, "method": "Learned potentials made this structure. NEP89 quenched the two films, and PET-MAD relaxed them, and then, with every mass set to 25 u, melted the middle of the stack at 5000 K, held it at 3200 K for 4.5 ps, cooled it to 1400 K in 9 ps and then to 100 K, and relaxed it. r²SCAN at 500 eV (PAW, Γ point, dipole correction) then relaxed it for up to 12 steps, towards 0.12 eV/Å. Atoms tagged 0 stayed where the potentials put them, and those tagged 2 moved as one body. The undoped stacks' and crystalline oxides' values were calculated beforehand in the DFT code, with the same PAW files. A threshold shift is the vacuum step of a blank, which is the same stack with a layer of HfO₂, less this stack's.", "check_against_measurements": "This method missed its check: for six elements, differences between mean shifts were 0.32 V off, where 0.25 was allowed and predicting no change gives 0.44. That supports a large change's direction, and not its size. The other quantities are unchecked. No measured shift was compared for Sn. Measured with Ti alone, in other stacks: about +0.25 V for 1 nm of its oxide (Maeng et al., Applied Physics Letters 96, 082905, 2010).", "limits": "There is no silicon channel, gate metal or fixed charge, and the layer was put at the interface by hand. The potentials have no explicit long-range electrostatics. PET-MAD's energies favour large dipoles more than r²SCAN's do, so it probably exaggerates differences between layers. The slab's free faces can set its gap. The melt's height is fixed by an assumed volume for each oxide, which the added thickness mostly repeats.", "note": "This is one small glass. Its step scatters from glass to glass by 0.6 to 1.2 V, depending on the layer, so only the mean of many is a prediction. A state's shares are as the DFT code divides it among the atoms, and another division would give other shares.", "zero_of_the_shifts": "The blank only adds HfO₂ to HfO₂, which should shift nothing, yet its vacuum step lies 0.26 ± 0.05 V from that of the stack with no layer, for an unknown cause. So the zero of these shifts is unsure by about that much, and those from the blank were mostly more negative than the measured ones. This layer's mean shift is negative from the blank and positive from the stack with no layer, so the calculation doesn't show which way it moves a threshold.", "threshold_shift_of_all_cells_V": {"mean": -0.15, "standard_error": 0.065, "cells": 123, "mean_from_the_stack_with_no_layer": 0.126}, "r2SCAN": {"vacuum_step_hafnia_less_silica_eV": -1.877, "slab_gap_eV": 3.448, "highest_filled_state_shares": {"O": 0.95, "Si": 0.0, "Hf": 0.04, "Sn": 0.0, "Ti": 0.01}, "lowest_empty_state_shares": {"O": 0.33, "Si": 0.0, "Hf": 0.05, "Sn": 0.15, "Ti": 0.47}, "threshold_shift_V": 0.052, "largest_force_left_eV_per_angstrom": 0.105, "dopants": {"Sn": {"effective_coordination_number": 4.73, "oxygen_bond_angstrom": 2.002, "share_of_its_oxygens_on_Si": 0.4, "share_of_its_oxygens_on_Hf": 0.7}, "Ti": {"effective_coordination_number": 4.36, "oxygen_bond_angstrom": 1.867, "share_of_its_oxygens_on_Si": 0.17, "share_of_its_oxygens_on_Hf": 0.7}}, "Si_O_Si_bridges": 45, "oxygens_on_one_Si": 7, "O_O_bonds": 0}, "structure_from_the_learned_potentials": {"cell_angstrom": [10.5, 10.5, 29.0], "elements": "O Si O O O O O O Si Si O O O Si O O O Si O O Si O O O Si Si O Si Si Si Si O O O O O O Si Si O Si O Si O O O O O Si Si O O O Si O O O Si O O Si O Si O O Si Si O O O O O Hf O O O Hf O O O O O O O O O Hf O Hf O O O O O O O Hf O O O O O Hf O Hf O O O Hf O Hf Hf Hf O O O Hf O Hf Hf O O O Hf Hf O Hf O Hf O O Hf O O O Hf O Hf Hf Hf O Hf O O Sn O Ti Ti Ti O Sn O O O Ti O O O O Ti O O O Ti O O O O", "tags": "110000110001111101010001101100011000100010010101110001001001010101101000212111222211222212122122111221111212222212121111211221222122111112122111111111111111111111111111", "positions_angstrom": [[0.289, 3.908, 12.201], [0.794, 1.073, 9.384], [7.84, 9.416, 5.8], [8.157, 5.403, 7.589], [1.144, 0.239, 6.046], [3.814, 4.537, 5.787], [7.199, 8.961, 10.365], [6.787, 0.982, 9.822], [5.002, 1.686, 6.322], [2.759, 5.348, 6.75], [5.724, 2.92, 5.576], [4.572, 1.608, 12.186], [4.838, 9.97, 10.508], [4.595, 10.491, 12.054], [6.201, 6.65, 12.602], [3.596, 6.331, 12.292], [7.448, 3.324, 9.097], [9.804, 5.078, 11.645], [1.737, 1.59, 8.168], [3.117, 9.945, 12.476], [8.158, 5.497, 5.961], [0.932, 2.723, 5.848], [3.029, 6.828, 6.168], [9.325, 4.916, 10.057], [0.106, 7.683, 13.083], [9.995, 9.21, 8.852], [9.722, 8.776, 10.359], [1.208, 2.714, 11.672], [6.322, 9.556, 6.366], [4.019, 7.942, 6.784], [8.679, 4.283, 8.639], [5.219, 5.816, 10.187], [0.155, 6.459, 11.975], [1.177, 5.092, 6.648], [6.14, 9.698, 7.984], [0.122, 8.522, 5.803], [1.222, 1.348, 12.599], [4.744, 5.787, 8.646], [5.435, 4.437, 6.031], [9.903, 0.354, 8.901], [5.072, 5.804, 11.832], [5.652, 0.36, 5.705], [0.051, 3.935, 6.426], [5.057, 4.231, 12.302], [9.838, 3.474, 7.821], [4.991, 3.01, 10.046], [8.956, 8.503, 7.839], [1.555, 0.028, 10.409], [1.594, 10.335, 12.037], [6.184, 2.344, 9.2], [4.578, 7.365, 8.22], [5.369, 8.294, 5.952], [9.338, 4.465, 5.472], [8.474, 9.14, 11.349], [8.583, 6.984, 5.561], [2.973, 9.179, 6.693], [0.474, 2.365, 10.271], [1.333, 9.26, 6.65], [5.412, 1.902, 7.867], [2.714, 3.248, 11.407], [9.041, 8.372, 6.218], [5.789, 10.145, 13.107], [1.845, 1.586, 6.549], [8.701, 7.989, 12.475], [5.596, 4.886, 7.593], [4.312, 3.031, 11.51], [6.204, 9.981, 9.601], [3.397, 1.702, 6.139], [0.569, 9.196, 12.58], [3.217, 5.222, 8.332], [0.969, 8.95, 8.207], [6.674, 5.241, 5.332], [6.41, 7.667, 23.242], [6.515, 0.989, 17.689], [10.366, 5.928, 23.615], [1.168, 2.425, 19.713], [7.258, 9.706, 17.16], [7.63, 5.715, 15.423], [2.308, 9.425, 23.662], [5.113, 9.416, 23.611], [2.627, 4.169, 21.838], [10.407, 4.18, 21.652], [5.506, 9.375, 16.286], [6.462, 2.609, 19.505], [2.309, 5.919, 23.656], [7.883, 0.67, 21.851], [6.409, 0.668, 23.238], [7.555, 9.421, 23.668], [0.015, 4.233, 19.56], [10.414, 0.672, 21.655], [9.314, 9.316, 20.011], [10.359, 2.432, 23.606], [2.633, 0.67, 21.847], [6.393, 9.509, 19.284], [5.164, 7.662, 21.653], [7.885, 7.674, 21.857], [0.692, 7.798, 16.105], [9.244, 6.028, 20.03], [4.195, 7.39, 17.866], [5.156, 4.166, 21.646], [2.303, 2.424, 23.657], [1.34, 9.521, 19.927], [5.311, 0.739, 19.403], [2.324, 4.482, 14.348], [2.543, 2.395, 18.301], [10.415, 7.686, 21.662], [4.047, 5.966, 19.982], [7.879, 4.176, 21.845], [3.747, 5.919, 22.129], [7.55, 2.421, 23.657], [8.997, 5.924, 22.141], [1.159, 4.173, 23.235], [2.621, 5.892, 18.311], [5.162, 0.663, 21.65], [7.82, 10.153, 15.219], [5.112, 5.912, 23.607], [5.563, 7.634, 19.362], [9.705, 7.097, 17.488], [10.453, 7.622, 19.559], [7.977, 5.886, 17.486], [5.108, 2.42, 23.604], [1.53, 7.838, 18.184], [4.26, 6.894, 14.926], [1.165, 7.674, 23.245], [1.16, 0.673, 23.24], [6.48, 5.67, 18.993], [3.748, 9.42, 22.134], [7.555, 5.917, 23.666], [8.993, 2.425, 22.132], [10.048, 4.332, 15.262], [10.365, 9.432, 23.626], [3.743, 2.42, 22.127], [3.824, 4.13, 18.053], [1.561, 2.357, 16.222], [3.949, 9.278, 19.876], [8.013, 2.381, 18.133], [7.076, 7.716, 17.75], [6.405, 4.169, 23.234], [10.413, 0.552, 19.605], [9.001, 9.425, 22.146], [2.634, 7.672, 21.85], [5.196, 4.186, 19.552], [9.174, 2.326, 19.94], [1.265, 5.895, 19.784], [7.878, 6.57, 13.652], [7.189, 3.733, 16.738], [4.182, 8.227, 16.162], [1.223, 4.234, 15.799], [7.359, 0.473, 13.698], [9.727, 7.311, 14.483], [0.104, 0.926, 16.364], [7.535, 2.304, 14.076], [3.932, 2.426, 19.988], [1.268, 0.533, 18.009], [2.899, 6.178, 13.966], [8.404, 0.014, 12.221], [1.329, 4.214, 17.89], [2.585, 9.013, 16.386], [0.036, 9.626, 15.736], [2.554, 9.521, 18.58], [9.083, 2.199, 16.214], [8.548, 4.993, 12.68], [1.896, 6.063, 16.318], [8.236, 3.561, 15.221], [1.522, 7.431, 14.054], [9.113, 0.495, 17.954], [9.056, 4.251, 18.207], [3.714, 0.655, 18.164]]}, "structure_after_r2SCAN": {"cell_angstrom": [10.5, 10.5, 29.0], "elements": "O Si O O O O O O Si Si O O O Si O O O Si O O Si O O O Si Si O Si Si Si Si O O O O O O Si Si O Si O Si O O O O O Si Si O O O Si O O O Si O O Si O Si O O Si Si O O O O O Hf O O O Hf O O O O O O O O O Hf O Hf O O O O O O O Hf O O O O O Hf O Hf O O O Hf O Hf Hf Hf O O O Hf O Hf Hf O O O Hf Hf O Hf O Hf O O Hf O O O Hf O Hf Hf Hf O Hf O O Sn O Ti Ti Ti O Sn O O O Ti O O O O Ti O O O Ti O O O O", "tags": "110000110001111101010001101100011000100010010101110001001001010101101000212111222211222212122122111221111212222212121111211221222122111112122111111111111111111111111111", "positions_angstrom": [[0.223, 3.879, 12.161], [0.783, 1.08, 9.367], [7.84, 9.416, 5.8], [8.157, 5.403, 7.589], [1.144, 0.239, 6.046], [3.814, 4.537, 5.787], [7.121, 8.916, 10.335], [6.771, 0.962, 9.831], [5.002, 1.686, 6.322], [2.759, 5.348, 6.75], [5.724, 2.92, 5.576], [4.523, 1.548, 12.184], [4.755, 9.974, 10.428], [4.505, 10.437, 11.985], [6.09, 6.63, 12.574], [3.481, 6.248, 12.069], [7.448, 3.324, 9.097], [9.753, 5.034, 11.567], [1.737, 1.59, 8.168], [3.04, 9.896, 12.442], [8.158, 5.497, 5.961], [0.932, 2.723, 5.848], [3.029, 6.828, 6.168], [9.33, 4.916, 9.996], [0.007, 7.635, 12.917], [9.995, 9.21, 8.852], [9.68, 8.746, 10.332], [1.162, 2.69, 11.652], [6.322, 9.556, 6.366], [4.019, 7.942, 6.784], [8.679, 4.283, 8.639], [5.266, 5.761, 10.16], [0.089, 6.424, 11.814], [1.177, 5.092, 6.648], [6.14, 9.698, 7.984], [0.122, 8.522, 5.803], [1.144, 1.318, 12.581], [4.744, 5.787, 8.646], [5.435, 4.437, 6.031], [9.903, 0.354, 8.901], [5.006, 5.751, 11.777], [5.652, 0.36, 5.705], [0.051, 3.935, 6.426], [4.976, 4.194, 12.306], [9.838, 3.474, 7.821], [4.992, 2.973, 10.061], [8.956, 8.503, 7.839], [1.542, 0.032, 10.384], [1.527, 10.31, 12.002], [6.19, 2.334, 9.201], [4.578, 7.365, 8.22], [5.369, 8.294, 5.952], [9.338, 4.465, 5.472], [8.411, 9.1, 11.281], [8.583, 6.984, 5.561], [2.973, 9.179, 6.693], [0.429, 2.358, 10.251], [1.333, 9.26, 6.65], [5.412, 1.902, 7.867], [2.677, 3.176, 11.358], [9.041, 8.372, 6.218], [5.706, 9.992, 12.982], [1.845, 1.586, 6.549], [8.641, 7.948, 12.404], [5.596, 4.886, 7.593], [4.274, 2.974, 11.499], [6.158, 9.977, 9.583], [3.397, 1.702, 6.139], [0.484, 9.171, 12.502], [3.217, 5.222, 8.332], [0.969, 8.95, 8.207], [6.674, 5.241, 5.332], [6.121, 7.367, 22.822], [6.3, 0.693, 17.328], [10.077, 5.628, 23.195], [0.929, 2.136, 19.302], [7.128, 9.423, 16.92], [7.522, 5.542, 15.259], [2.019, 9.124, 23.243], [4.824, 9.116, 23.192], [2.338, 3.869, 21.419], [10.118, 3.88, 21.232], [5.462, 8.988, 15.913], [6.213, 2.323, 19.13], [2.02, 5.619, 23.236], [7.593, 0.37, 21.431], [6.119, 0.368, 22.819], [7.265, 9.121, 23.248], [-0.179, 3.94, 19.166], [10.124, 0.371, 21.235], [9.044, 9.035, 19.587], [10.069, 2.132, 23.186], [2.343, 0.369, 21.427], [6.141, 9.257, 18.958], [4.874, 7.361, 21.234], [7.596, 7.374, 21.438], [0.587, 7.569, 15.832], [8.966, 5.758, 19.566], [4.077, 7.034, 17.478], [4.867, 3.866, 21.226], [2.013, 2.124, 23.237], [1.069, 9.244, 19.508], [5.074, 0.481, 19.014], [2.167, 4.243, 14.01], [2.315, 2.124, 17.888], [10.126, 7.385, 21.243], [3.788, 5.656, 19.588], [7.59, 3.875, 21.426], [3.458, 5.618, 21.709], [7.26, 2.121, 23.237], [8.708, 5.624, 21.722], [0.87, 3.873, 22.815], [2.425, 5.61, 17.95], [4.873, 0.363, 21.231], [7.759, 10.005, 15.02], [4.822, 5.612, 23.187], [5.355, 7.349, 19.016], [9.551, 6.907, 17.182], [10.26, 7.366, 19.161], [7.838, 5.646, 17.329], [4.818, 2.119, 23.184], [1.407, 7.539, 17.862], [4.122, 6.536, 14.676], [0.876, 7.374, 22.825], [0.87, 0.373, 22.82], [6.26, 5.388, 18.721], [3.459, 9.12, 21.714], [7.265, 5.617, 23.246], [8.703, 2.124, 21.712], [9.871, 4.136, 14.943], [10.075, 9.132, 23.206], [3.454, 2.12, 21.708], [3.622, 3.839, 17.627], [1.336, 2.102, 15.826], [3.686, 8.99, 19.46], [7.773, 2.106, 17.754], [6.938, 7.455, 17.554], [6.116, 3.868, 22.814], [10.176, 0.265, 19.197], [8.712, 9.124, 21.726], [2.344, 7.372, 21.43], [4.961, 3.895, 19.142], [8.915, 2.019, 19.542], [1.022, 5.609, 19.408], [7.795, 6.492, 13.544], [6.931, 3.5, 16.453], [4.073, 7.929, 15.828], [1.042, 3.982, 15.437], [7.239, 0.369, 13.542], [9.666, 7.101, 14.305], [-0.136, 0.699, 15.958], [7.312, 2.214, 13.81], [3.666, 2.148, 19.577], [1.044, 0.286, 17.601], [2.72, 5.964, 13.696], [8.36, -0.017, 12.126], [1.145, 3.946, 17.517], [2.495, 8.775, 16.148], [-0.018, 9.397, 15.385], [2.34, 9.289, 18.158], [8.881, 2.0, 15.873], [8.438, 4.948, 12.52], [1.724, 5.802, 15.962], [8.029, 3.428, 14.963], [1.449, 7.328, 13.832], [8.903, 0.222, 17.54], [8.905, 3.929, 17.803], [3.505, 0.392, 17.746]]}, "run_times": ["melt and quench of 2 cells with the learned potential PET-MAD, 64 runs (168 atoms): 2,200 to 5,316 s each on 4 vCPUs (AMD EPYC, Intel Xeon).", "r²SCAN relaxation, 128 runs (168 atoms): 105 to 1,274 s each on 16 vCPUs (AMD EPYC, Intel Xeon).", "HSE06 single point, 4 runs (168 atoms): 670 to 1,073 s each on 16 vCPUs (AMD EPYC, Intel Xeon)."]}